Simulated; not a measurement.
{"formula": "Zr3Mn2Pd", "space_group": "P4/mmm", "property": "magnetic ordering temperature, exchange couplings and magnons", "method": {"name": "r²SCAN linear response, with a classical Monte Carlo", "program": "The DFT code and UppASD 6.0.2"}, "notes": ["The spins are turned slightly, with all the electrons free to relax, and the energy is mapped on E = −Σ J e·e over pairs of unit vectors, so a positive J favours parallel spins.", "The Curie–Weiss temperature is much rougher than an ordering temperature, and can have the wrong sign where couplings compete.", "A coupling's neighbours are the number of such pairs that an atom of its first site has, on average.", "An element's sites are numbered as they come in the structure.", "The remaining notes are on the crystal's structure and ground state.", "r²SCAN can give a metal moments that are too large, or that the real one lacks, and can choose the wrong order.", "r²SCAN's large moments on Mn made several metals' volumes over 5% too large in our tests."], "values": {"curie_temperature_K": 1040, "mean_field_temperature_K": 1360, "curie_weiss_temperature_K": 1360, "model_keeps_the_order": true, "magnon_bandwidth_meV": 443, "spin_wave_stiffness_meV_Å2": 944, "exchange_stiffness_pJ_per_m": 15, "mean_spins_with_what_they_induce_μB": {"Mn": 2.24}, "chief_couplings": [{"pair": "Mn–Mn", "distance_Å": 3.18, "neighbours": 4, "J_meV": 50.8}, {"pair": "Mn–Mn", "distance_Å": 3.82, "neighbours": 1, "J_meV": 31.7}, {"pair": "Mn–Mn", "distance_Å": 4.49, "neighbours": 4, "J_meV": 9.0}, {"pair": "Mn–Mn", "distance_Å": 4.97, "neighbours": 4, "J_meV": 2.6}, {"pair": "Mn–Mn", "distance_Å": 5.9, "neighbours": 4, "J_meV": -6.0}, {"pair": "Mn–Mn", "distance_Å": 6.35, "neighbours": 4, "J_meV": 14.9}, {"pair": "Mn–Mn", "distance_Å": 7.42, "neighbours": 4, "J_meV": 3.3}, {"pair": "Mn–Mn", "distance_Å": 8.0, "neighbours": 4, "J_meV": 1.1}]}, "structure": {"cell": {"a": 3.177, "c": 11.171}, "sites": [["Zr", "1a", 0, 0, 0], ["Zr", "2g", 0, 0, 0.3357], ["Mn", "2h", 0.5, 0.5, 0.1712], ["Pd", "1d", 0.5, 0.5, 0.5]], "relaxed_in": "r²SCAN", "starting_structure": "a calculated one from the Alexandria database"}, "ground_state": {"method": "r²SCAN", "program": "dft", "energy_above_hull_meV_per_atom": 94, "magnetic_order": "ferrimagnetic"}, "notes_on_the_results": {"notes": ["In this calculation it is a metal. The moments on Zr1 (0.84 μB), Zr2 (0.68 μB) and Pd (0.11 μB) count as induced, and not as spins. Induced moments are by Hirshfeld's partitioning.", "All of one atom's couplings add up to: Mn +352 meV. The model fades them out between 12 and 24 Å, and each sum is of the faded ones, though the chief couplings are given whole.", "In the model this order is stable against every small turn, so no spiral, canting or other order lies lower.", "The magnons are from linear spin-wave theory without anisotropy. Their stiffness is the geometric mean of three principal values that run from 460 to 1300 meV Å². The higher magnons would be broadened by the electrons' spin flips.", "The response is on a k-mesh of 972 points, with a smearing of 0.1 eV.", "A metal's distant couplings converge slowly. In our test on 142 metals of up to 16 atoms, by the force theorem, a k-mesh 1.5 times as fine, with the couplings faded out by 36 Å, changed the mean-field temperature by a median 1%. It changed those stiffnesses and magnon speeds that we would give as values by a median 3%, and one in ten by over 14%, and it reversed the order's stability against small turns in 9 of the metals."]}, "run_times": {"this_property": ["r²SCAN single point (6 atoms, 144 k-points, spin-polarised, light settings): 18 s on 4 vCPUs (Intel Xeon).", "r²SCAN single point with exchange couplings (6 atoms, 972 k-points, spin-polarised): 6.9 min on 8 vCPUs (Intel Xeon).", "UppASD, classical Heisenberg Monte Carlo temperature scan with the model's ground state and spin waves (2 spins and 1,008 couplings per cell, supercells of some thousands of spins): 11 min on 2 vCPUs (AMD EPYC).", "Together these used 78 vCPU-minutes."]}}